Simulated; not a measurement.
{"formula": "AuPO4", "space_group": "C2/c", "property": "infrared spectrum", "method": {"name": "r²SCAN, from the harmonic vibrations at Γ and the Born charges", "program": "dft", "known_error": "In our tests of r²SCAN on 200 measured infrared and Raman lines of 41 crystals, half of the frequencies were within 1.6% and nine in ten within 7%, soft ones worst, but no intensity was compared with a measurement."}, "notes": ["By symmetry, the optical modes are 7Ag + 8Bg, seen in Raman spectra alone; and 9Au + 9Bu, seen in infrared spectra alone.", "The lines are at their harmonic, transverse frequencies. Stability away from Γ wasn't calculated. Intensities are areas, averaged over directions and for a mole of the formula as it's written. A relative one has the largest as 100, and is null where symmetry forbids the line. Brackets give the direction of the field that is absorbed. Only the main shares of the kinetic energy are given. A line with no motion named may still stretch bonds.", "The values leave out spin–orbit coupling.", "The remaining notes are on the crystal's structure and ground state.", "In our tests on compounds of Rh, Ir, Pd, Pt or Au with oxygen or a halogen, the gap in r²SCAN was typically 30 to 50% narrower than HSE06's, which may itself be too wide."], "caution": "Some of these results are doubtful; see the notes after them.", "structure": {"cell": {"a": 7.73, "b": 5.743, "c": 7.73, "beta": 97.72}, "sites": [["Au", "4c", 0.25, 0.25, 0], ["P", "4e", 0, 0.0757, 0.25], ["O", "8f", 0.0205, 0.2267, 0.0882], ["O", "8f", 0.1693, 0.069, 0.7858]], "relaxed_in": "r²SCAN", "starting_structure": "a calculated one from the Materials Project"}, "values": {"infrared_active_lines": 18, "strongest_line_cm-1": 961, "its_intensity_km_per_mol": 1832, "total_intensity_km_per_mol": 5325, "highest_polar_longitudinal_frequency_cm-1": 1115, "lines": [{"frequency_cm-1": 98, "symmetry": "Bu (⊥ b)", "relative_intensity": 0, "raman_active": false, "kinetic_energy": "Au 86%"}, {"frequency_cm-1": 113, "symmetry": "Au (∥ b)", "relative_intensity": 0, "raman_active": false, "kinetic_energy": "Au 81%, O 15%"}, {"frequency_cm-1": 126, "symmetry": "Bg", "relative_intensity": null, "raman_active": true, "kinetic_energy": "O 88%"}, {"frequency_cm-1": 143, "symmetry": "Au (∥ b)", "relative_intensity": 0, "raman_active": false, "kinetic_energy": "Au 87%"}, {"frequency_cm-1": 160, "symmetry": "Ag", "relative_intensity": null, "raman_active": true, "kinetic_energy": "O 73%, P 27%", "motion": "shifts PO₄ groups"}, {"frequency_cm-1": 199, "symmetry": "Bg", "relative_intensity": null, "raman_active": true, "kinetic_energy": "O 95%", "motion": "turns PO₄ groups"}, {"frequency_cm-1": 216, "symmetry": "Bu (⊥ b)", "relative_intensity": 1, "raman_active": false, "kinetic_energy": "O 86%", "motion": "turns PO₄ groups"}, {"frequency_cm-1": 241, "symmetry": "Bu (⊥ b)", "relative_intensity": 0, "raman_active": false, "kinetic_energy": "O 89%", "motion": "turns PO₄ groups"}, {"frequency_cm-1": 256, "symmetry": "Au (∥ b)", "relative_intensity": 3, "raman_active": false, "kinetic_energy": "O 52%, Au 39%"}, {"frequency_cm-1": 297, "symmetry": "Bg", "relative_intensity": null, "raman_active": true, "kinetic_energy": "O 61%, P 39%", "motion": "shifts PO₄ groups"}, {"frequency_cm-1": 315, "symmetry": "Ag", "relative_intensity": null, "raman_active": true, "kinetic_energy": "O 100%", "motion": "bends PO₄ groups"}, {"frequency_cm-1": 337, "symmetry": "Au (∥ b)", "relative_intensity": 0, "raman_active": false, "kinetic_energy": "O 98%", "motion": "bends PO₄ groups"}, {"frequency_cm-1": 350, "symmetry": "Bg", "relative_intensity": null, "raman_active": true, "kinetic_energy": "O 75%, P 25%"}, {"frequency_cm-1": 351, "symmetry": "Bu (⊥ b)", "relative_intensity": 3, "raman_active": false, "kinetic_energy": "O 41%, P 33%, Au 26%"}, {"frequency_cm-1": 388, "symmetry": "Bu (⊥ b)", "relative_intensity": 7, "raman_active": false, "kinetic_energy": "O 48%, P 29%, Au 23%"}, {"frequency_cm-1": 396, "symmetry": "Ag", "relative_intensity": null, "raman_active": true, "kinetic_energy": "O 87%", "motion": "turns PO₄ groups"}, {"frequency_cm-1": 423, "symmetry": "Au (∥ b)", "relative_intensity": 1, "raman_active": false, "kinetic_energy": "O 71%, P 22%"}, {"frequency_cm-1": 485, "symmetry": "Ag", "relative_intensity": null, "raman_active": true, "kinetic_energy": "O 89%", "motion": "bends PO₄ groups"}, {"frequency_cm-1": 528, "symmetry": "Au (∥ b)", "relative_intensity": 3, "raman_active": false, "kinetic_energy": "O 85%"}, {"frequency_cm-1": 593, "symmetry": "Ag", "relative_intensity": null, "raman_active": true, "kinetic_energy": "O 84%, P 16%", "motion": "bends PO₄ groups"}, {"frequency_cm-1": 606, "symmetry": "Bg", "relative_intensity": null, "raman_active": true, "kinetic_energy": "O 82%, P 18%", "motion": "bends PO₄ groups"}, {"frequency_cm-1": 616, "symmetry": "Bu (⊥ b)", "relative_intensity": 9, "raman_active": false, "kinetic_energy": "O 78%, P 18%", "motion": "bends PO₄ groups"}, {"frequency_cm-1": 627, "symmetry": "Bg", "relative_intensity": null, "raman_active": true, "kinetic_energy": "O 77%, P 23%", "motion": "bends PO₄ groups"}, {"frequency_cm-1": 645, "symmetry": "Au (∥ b)", "relative_intensity": 0, "raman_active": false, "kinetic_energy": "O 82%", "motion": "bends PO₄ groups"}, {"frequency_cm-1": 671, "symmetry": "Bu (⊥ b)", "relative_intensity": 15, "raman_active": false, "kinetic_energy": "O 74%, P 21%", "motion": "bends PO₄ groups"}, {"frequency_cm-1": 945, "symmetry": "Au (∥ b)", "relative_intensity": 53, "raman_active": false, "kinetic_energy": "O 69%, P 31%", "motion": "stretches P–O antisymmetrically"}, {"frequency_cm-1": 956, "symmetry": "Ag", "relative_intensity": null, "raman_active": true, "kinetic_energy": "O 99%", "motion": "stretches P–O symmetrically"}, {"frequency_cm-1": 961, "symmetry": "Bu (⊥ b)", "relative_intensity": 100, "raman_active": false, "kinetic_energy": "O 63%, P 37%", "motion": "stretches P–O antisymmetrically"}, {"frequency_cm-1": 965, "symmetry": "Au (∥ b)", "relative_intensity": 14, "raman_active": false, "kinetic_energy": "O 94%", "motion": "stretches P–O"}, {"frequency_cm-1": 998, "symmetry": "Bu (⊥ b)", "relative_intensity": 80, "raman_active": false, "kinetic_energy": "O 64%, P 35%", "motion": "stretches P–O antisymmetrically"}, {"frequency_cm-1": 1006, "symmetry": "Ag", "relative_intensity": null, "raman_active": true, "kinetic_energy": "O 69%, P 31%", "motion": "stretches P–O antisymmetrically"}, {"frequency_cm-1": 1053, "symmetry": "Bg", "relative_intensity": null, "raman_active": true, "kinetic_energy": "O 61%, P 39%", "motion": "stretches P–O antisymmetrically"}, {"frequency_cm-1": 1094, "symmetry": "Bg", "relative_intensity": null, "raman_active": true, "kinetic_energy": "O 62%, P 38%", "motion": "stretches P–O antisymmetrically"}]}, "ground_state": {"method": "r²SCAN", "program": "dft", "energy_above_hull_meV_per_atom": 0, "magnetic_order": "none"}, "notes_on_the_results": {"notes": ["The second strongest line, at 998 cm⁻¹, is 80% as strong as the strongest, so a small error could make them change places.", "The Born charges, as means over directions and each element's atoms, are 2.50 for Au, 4.26 for P and −1.69 for O."]}, "run_times": {"this_property": ["r²SCAN DFPT Γ-point phonons, permittivity and Born charges with their ground state (12 atoms, 96 k-points, further k-points of its own for the field's response): 25 s on 16 vCPUs (Intel Xeon)."]}}